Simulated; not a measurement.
{"formula": "VCo4Zn3", "space_group": "I4/mmm", "property": "orbital make-up of the electronic states", "method": {"name": "r²SCAN, with Löwdin's projections of the states", "program": "our DFT code", "known_error": "In our tests on 61 crystals, our DFT code and VASP agreed within 0.05 eV on a centre and 1 point on a share nine times in ten, but another choice of orbitals often changes a share by 10 to 60% of itself, and typically moves a centre by 0.1 eV, or by 0.3 for an early metal's d and 0.7 for a metal's p."}, "notes": ["Our DFT code projects the states on free atoms' orbitals, made orthogonal by Löwdin's method, and our own script averages over energy, so counts and shares are approximate.", "A shell's centre is the mean energy of the middle 80% of its filled states, over all its element's atoms, and its marks are the means around their 10% and 90% points. Its count includes its share of the bonds, so a formally empty shell has one too.", "In our tests against measurement (in arXiv:1505.05245 and arXiv:2007.11150), r²SCAN put the d states of Zn and Cd 1.6 to 3.2 eV too high.", "Energies are from the Fermi level, and states are counted down to −12 eV, or −17 for V 3d and Zn 3d. A shell may have gaps between its marks, so its centre is a mean and needn't be a level. Weight in a distant band can pull a mark far out, and the centre too.", "Densities of states are of both spins, and are converged to about 5%, except beside narrow peaks and in dips. Those at the Fermi level are averaged over about 0.1 eV, so beside a steep edge they take in its tail.", "The rest of the states lies in shells that aren't named, such as most elements' outer s, or in no orbital, as between the atoms. Most metals' empty p shells aren't projected on, so their neighbours' counts and shares take in part of that weight.", "The remaining notes are on the crystal's structure and ground state.", "r²SCAN puts the magnetic metals Cr, Fe and Co too low in energy beside many of their compounds, so one that has been made can seem unstable, most of all where that element is among its competing phases.", "r²SCAN can give a metal moments that are too large, or that the real one lacks, and can choose the wrong order."], "caution": "The crystal's structure or ground state is in some doubt; see the notes after the results.", "structure": {"cell": {"a": 4.058, "c": 11.406}, "sites": [["V", "2a", 0, 0, 0], ["Co", "8g", 0, 0.5, 0.1221], ["Zn", "2b", 0, 0, 0.5], ["Zn", "4e", 0, 0, 0.2507]], "relaxed_in": "r²SCAN", "starting_structure": "a calculated one from the Alexandria database"}, "values": {"filled_shells": {"V 3d": {"electrons_per_atom": 4.0, "centre_eV": -2.23, "lower_mark_eV": -4.5, "upper_mark_eV": -0.8}, "Co 3d": {"electrons_per_atom": 8.0, "centre_eV": -2.02, "lower_mark_eV": -3.8, "upper_mark_eV": -0.7}, "Zn 3d": {"electrons_per_atom": 9.9, "centre_eV": -7.23, "lower_mark_eV": -7.6, "upper_mark_eV": -6.6}}, "states_at_the_fermi_level_per_eV_per_atom": 0.42, "mean_states_per_eV_per_atom_in_ranges_from_the_fermi_level": {"−1.5 to 0 eV": 1.21, "−0.3 to 0 eV": 0.47, "0 to 0.3 eV": 0.37, "0 to 1.5 eV": 0.75}, "shares_at_the_fermi_level_percent": {"Co 3d": 64, "V 3d": 15, "Zn 3d": 2, "the rest": 19}, "states_at_the_fermi_level_per_eV_per_atom_of_its_element": {"V 3d": 0.5, "Co 3d": 0.53, "Zn 3d": 0.02}}, "ground_state": {"method": "r²SCAN", "program": "our DFT code", "energy_above_hull_meV_per_atom": 67, "magnetic_order": "antiferromagnetic"}, "notes_on_the_results": {"notes": ["Within 1.5 eV of the Fermi level the density of states, per eV and atom and averaged over about 0.1 eV, is highest (1.91) at −0.85 eV. Within 1.5 eV of the Fermi level it is lowest (0.27) at +0.40 eV.", "The remaining notes are on the crystal's structure and ground state.", "In its magnetic order, a distortion strains the crystal by up to 2.1%, which is averaged out in the structure that is given."]}, "run_times": {"this_property": ["Our DFT code, r²SCAN single point with density of states (16 atoms, 294 k-points, 1,859-point k-mesh for the density of states, spin-polarised): 2.1 min on 16 vCPUs (AMD EPYC)."]}}